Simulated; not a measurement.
{"formula": "MgMnRh4Al2", "space_group": "P4/mmm", "property": "magnetocrystalline anisotropy and orbital moments", "method": {"name": "r²SCAN with spin–orbit coupling, in the projected form, by second variation, summed by tetrahedra", "program": "dft", "known_error": "On 20 ferromagnetic metals in our tests, given their measured structures and orders, it had the measured easy direction for 16 and the anisotropy constant within a factor of two for 10, but another order can reverse its sign. r²SCAN has no unique form for spins that can tilt. On 60 random magnets with small cells, in the DFT code but with smearing, older PAW data and coarser k-meshes, the spin–orbit part in its multicollinear form, which we trust less, differed from the projected form's by a median of 21%, and had the other sign for 6. In the projected form, second variation came within 10% of self-consistent runs for 56 of the 58 of those that had both."}, "notes": ["In the calculated order, spins are opposed in half of the Mn–Mn pairs at 4.26 Å and in all at 6.02 Å. The real crystal's pattern can be another.", "The anisotropy is for 0 K, and includes the dipolar energy. We haven't tested the orbital moments against measurements.", "The remaining notes are on the crystal's structure and ground state.", "r²SCAN can give a metal moments that are too large, or that the real one lacks, and can choose the wrong order."], "values": {"anisotropy_constant_MJ_per_m3": 0.32, "anisotropy_energy_meV_per_magnetic_atom": 0.22, "easy_axis": "b", "hard_axis": "a", "direction_is_clear_of_the_k_point_error": true, "orbital_moments_μB": {"spins along b": {"Mn": 0.022, "Rh": -0.005}, "spins along c": {"Mn": 0.021, "Rh": -0.001}}}, "structure": {"cell": {"a": 4.258, "c": 6.024}, "sites": [["Mg", "1a", 0, 0, 0], ["Mn", "1d", 0.5, 0.5, 0.5], ["Rh", "4i", 0, 0.5, 0.2535], ["Al", "1b", 0, 0, 0.5], ["Al", "1c", 0.5, 0.5, 0]], "relaxed_in": "r²SCAN", "starting_structure": "a calculated one from the Open Quantum Materials Database"}, "ground_state": {"method": "r²SCAN", "program": "dft", "energy_above_hull_meV_per_atom": 0, "magnetic_order": "antiferromagnetic"}, "notes_on_the_results": {"notes": ["Spin–orbit coupling is added to the collinear state by second variation. In r²SCAN the spin moments within atomic spheres are Mn ±3.81; Rh ±0.12 and 0.00 μB.", "The easiest direction is b. Spins along c cost 0.218 meV per magnetic atom more, and along a, the hardest, 0.297. The barrier between the first two is K = 0.319 MJ/m³, to within about 0.031 from the k-points and how they are summed. The order has less symmetry than the crystal, and this is for the domain whose spins are reversed by the shortest step along b and kept by that along a.", "In meV per magnetic atom, the energy along c less that along b is made of +0.226 from spin–orbit coupling in second variation with smearing, +0.024 from removing the smearing and −0.032 from the dipolar fields between the atoms (without a sample's shape). Half the change in each element's spin–orbit energy is Mg +0.000, Mn −0.047, Rh +0.261, Al +0.002. That splits what two elements cause together equally between them, and would add up to the first part if second order were exact.", "Orbital moments are means over a site's atoms, projected on orthogonalised (Löwdin) atomic orbitals, in second variation, and positive where parallel to the atom's spin.", "The dipolar part is summed over the spin density of the run without spin–orbit coupling. It leaves out each atom's field on itself, taking an atom to be all the points that lie nearest to it.", "In its projected form, r²SCAN sees the spin density only along the direction that is being tested, so a tilt of the spins away from that direction has no exchange field.", "The finest k-mesh has 1,800 points. The directions' energies are summed on it by tetrahedra, which have no smearing but converge more slowly with the k-mesh. The density, the spin and orbital moments and the elements' shares have a Gaussian smearing of 0.1 eV. The PAW data and the cutoff, of 528 eV, are the defaults of the DFT code."]}, "run_times": {"this_property": ["r²SCAN single point (16 atoms, 225 k-points, spin-polarised): 59 s on 8 vCPUs (Intel Xeon).", "NumPy and SciPy, dipolar sum over the spin density: 13 s on 8 vCPUs (Intel Xeon).", "r²SCAN single point with force-theorem magnetic anisotropy, continued from the converged state (16 atoms, 225 k-points, 1,800-point k-mesh for the non-self-consistent bands, spin-polarised): 13 min on 8 vCPUs (Intel Xeon).", "Together these used 1.8 vCPU-hours."]}}